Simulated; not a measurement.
{"film": "amorphous In–Ga–Zn oxide (In:Ga:Zn = 2:1:2)", "defect": "an oxygen vacancy", "method": "Plane-wave PAW DFT in VASP 6.6.1, with the potentials In_d, Ga_d_GW, Zn, O and H, at 450 eV, in a periodic amorphous cell of about 72 metal atoms, made self-consistent at the one k-point (¼, ¼, ¼). Each run begins with a rough one in PBEsol, which in a charged cell gives a BRMIX warning, as it starts from neutral atoms. Every run is a single point at a structure that r²SCAN relaxed in our DFT code, in a cell that a learned potential had quenched. A defect's structure is a minimum from a search about one site. It needn't be the lowest there, nor its charge the stable one. The cell has one defect for about 100 O, and a uniform background cancels any charge. Its O are matched to the perfect film's by the least movement, which also names any vacant site, and a distance from the defect is from the nearest of that site and its H. r²SCAN and LAK are meta-GGAs, and HSE06 is a screened hybrid. A quadrupole coupling, as NMR sees it, is C_Q = eQV_zz/h, where V_zz is the largest principal value in size of the electric field gradient at the nucleus, with the atoms at rest and no spin. η is that tensor's asymmetry, from 0 to 1, and near 1 the sign of C_Q means little. Q is 2.85783 for ²H, −25.58 for ¹⁷O, 772 for ¹¹⁵In, 107 for ⁷¹Ga and 122 for ⁶⁷Zn, in mb (Pyykkö, Mol. Phys. 116, 1328, 2018), the last good to 8%. The cores are frozen, so their polarisation is left out. The atoms described are any H, any hydroxyl's O, the nearest metal to any H on metal and, where electrons are trapped, the nearby metal or pair of metals whose spheres gain most s electrons in r²SCAN. Beside an H, those must also match the metals that hold the electrons in our DFT code. If that leaves no O or no metal, the most changed one is added, which is that within 4 Å whose 1s level the defect moves most, up or down. In, Ga and Zn count as bonded to O within 2.65, 2.35 and 2.5 Å, and to H within 2.45, 2.2 and 2.25, and H to O within 1.3.", "film's_making": "The film is modelled by 7 cubic, periodic and stoichiometric cells of 161 atoms, with no surface and no hydrogen of their own. A learned potential cooled each from a melt, at 10 K/ps from 1,900 to 700 K, at no pressure. 1 more of this film's cells was dropped for beginning to crystallise. r²SCAN relaxed the cells to zero pressure, though a cube keeps a shear stress of about 1 GPa, and aged them: it put a vacancy (neutral, and +2) or a proton at each O, or a hydride beside each metal atom, relaxed, undid that and relaxed again, and kept any form that was over 0.04 eV lower with no O–O or metal–metal bond. A wider search can still find lower ones. A sputtered or ALD film isn't made so, and its structure may differ.", "known_errors": "Against PySCF's r²SCAN with all electrons in 11 small molecules, the gradients at In, Ga and Zn were on average 10 to 12% too small with the usual potentials, and 2 to 4% with semicore ones, which free the next s and p shells. With either they were about 4% too small at O, and 3% too large at H. In four cells of amorphous InGaZnO₄, semicore potentials raised In's by 10%, Ga's by 9% and Zn's by 4%. No value here is corrected for that. In five defects' cells with the usual potentials, a cutoff of 600 eV or four k-points moved an element's in r²SCAN by under 1% on average. No larger cell was tried, and no second code has repeated a film.", "lab_check": "Against seven measured couplings of Zn, Ga and O in crystalline oxides and hydroxides, r²SCAN's median miss was 20%, which misses our bar of 15%, LAK's 20% and HSE06's 18%. r²SCAN's were 20 to 26% too small at three Ga, 43% at the one Zn, and up to 17% too large at three O. With semicore potentials, which we tried afterwards, its median miss was 18%. We found none at In or H, or in a film.", "series": "Quadrupole couplings: oxygen vacancies in amorphous In–Ga–Zn oxide (In:Ga:Zn = 2:1:2)", "cell": {"name": "cell 1, site 93", "atoms_with_no_defect": "In28 Ga14 Zn28 O91", "side_Å": 12.74, "film's_density_g/cm³": 6.03}, "charge": "0", "metals_about_the_vacant_site_in_the_perfect_film": "In2Zn2", "atoms_within_4_Å_of_the_defect_or_described_below,_by_their_numbers_in_this_cell,_xyz_in_Å": "the vacant site: 0.00 0.00 0.00; Zn 66: -0.61 1.22 1.17; In 6: 1.74 0.46 0.50; Zn 44: -0.49 -1.92 1.02; In 24: -0.10 0.21 -2.44; O 140: 1.32 -1.41 1.54; O 105: -1.57 1.61 -1.71; In 19: -2.83 0.16 -0.74; O 145: -2.45 -1.44 0.73; O 106: -1.85 -1.07 -2.21; O 158: 1.39 -1.36 -2.43; O 159: -2.64 1.24 1.09; O 130: -0.89 0.44 2.98; O 144: 1.20 1.82 -2.30; O 121: -0.14 3.07 0.82; O 72: -0.21 -3.12 -0.57; O 139: 3.36 0.24 -0.70; O 96: 2.02 1.21 2.55; Ga 39: 1.41 -2.88 -1.39; In 27: -0.24 3.29 -1.29; Zn 42: -2.63 -0.35 2.39; Zn 68: -1.20 -2.98 -2.22; Zn 67: 1.56 3.16 1.85", "about_this_form": ["In r²SCAN this form's highest filled level lies over the conduction edge or within 0.3 eV of it, so in a larger cell the band may take its electrons.", "The perfect film here is a lower form of the cell, to which the search for this defect led."], "nuclei": [{"nucleus": "¹⁷O of atom 145", "is": "the most changed O within 4 Å", "neighbours_(and_how_many_O_each_metal_has)": "Zn at 2.00 Å (4 O), Zn at 2.03 Å (4 O), In at 2.08 Å (4 O), In at 2.20 Å (5 O)", "from_the_defect_Å": 2.93, "in_the_perfect_film": "Zn at 1.98 Å (4 O), In at 2.04 Å (4 O), In at 2.16 Å (5 O), Zn at 2.17 Å (5 O)", "moved_from_there_Å": 0.12, "in_the_perfect_film_in_r²SCAN": {"C_Q_MHz": -2.93, "η": 0.66}, "C_Q_MHz": {"r²SCAN": -2.38, "LAK": -2.23, "HSE06": -2.58}, "η": {"r²SCAN": 0.88, "LAK": 0.88, "HSE06": 0.85}}, {"nucleus": "¹¹⁵In of atom 6", "is": "a metal with a share of the trapped electrons", "neighbours": "O at 2.04, 2.18 and 2.19 Å; nearest metal Zn at 2.56 Å", "from_the_defect_Å": 1.87, "in_the_perfect_film": "O at 2.00, 2.07, 2.12 and 2.13 Å; nearest metal Zn at 2.93 Å", "moved_from_there_Å": 0.38, "s_electrons_gained_in_r²SCAN": 0.11, "in_the_perfect_film_in_r²SCAN": {"C_Q_MHz": 281, "η": 0.93}, "C_Q_MHz": {"r²SCAN": -307, "LAK": -308, "HSE06": -324}, "η": {"r²SCAN": 0.49, "LAK": 0.55, "HSE06": 0.53}}, {"nucleus": "⁶⁷Zn of atom 66", "is": "a metal with a share of the trapped electrons", "neighbours": "O at 1.94, 1.99 and 2.03 Å; nearest metal In at 2.56 Å", "from_the_defect_Å": 1.8, "in_the_perfect_film": "O at 1.89, 1.94, 2.00 and 2.03 Å; nearest metal Zn at 2.83 Å", "moved_from_there_Å": 0.18, "s_electrons_gained_in_r²SCAN": 0.05, "in_the_perfect_film_in_r²SCAN": {"C_Q_MHz": -22.7, "η": 0.51}, "C_Q_MHz": {"r²SCAN": 19.3, "LAK": 19.6, "HSE06": 20.2}, "η": {"r²SCAN": 0.99, "LAK": 0.92, "HSE06": 0.92}}], "other_atoms_within_4_Å": {"columns": "the atom (and its neighbours), its distance from the defect in Å, C_Q in MHz in the perfect film in r²SCAN, the same here in r²SCAN, LAK and HSE06, and η here in r²SCAN", "rows": ["Zn 44 (4 O, was 5 O) 2.23 16.4 20.9 21.0 20.9 0.55", "In 24 (5 O, was 6 O) 2.45 167 273 267 287 0.42", "O 140 (InGaZn) 2.47 2.49 -2.51 -2.38 -2.58 0.82", "O 105 (In3Zn) 2.83 -2.29 -1.68 -1.54 -1.86 0.85", "In 19 (5 O) 2.93 -54 93 91 101 0.76", "O 106 (In2Zn2) 3.07 3.22 3.09 2.89 3.24 0.59", "O 158 (InGaZn) 3.11 -4.29 -4.33 -4.16 -4.50 0.61", "O 159 (In2Zn2) 3.11 2.32 -2.26 -2.03 -2.49 0.88", "O 130 (InZn3) 3.14 -2.20 -1.87 -1.73 -2.09 0.62", "O 144 (In3) 3.17 4.88 4.70 4.37 5.08 0.24", "O 121 (InZn2) 3.18 3.49 2.32 2.24 2.61 0.86", "O 72 (GaZn2) 3.18 4.20 4.33 4.13 4.48 0.23", "O 139 (In2Zn) 3.45 4.34 3.89 3.62 4.09 0.75", "O 96 (In2Zn2) 3.47 -2.91 2.86 -2.63 3.02 0.95", "Ga 39 (4 O) 3.50 17.8 19.1 19.1 20.0 0.02", "In 27 (6 O) 3.55 156 139 138 146 0.79", "Zn 42 (4 O) 3.57 25.8 26.0 26.5 26.5 0.49", "Zn 68 (4 O) 3.91 -23.2 -25.0 -25.1 -26.4 0.70", "Zn 67 (5 O) 3.98 11.4 11.5 11.8 11.4 0.52"]}, "run_times": ["r²SCAN ground state, with core levels and field gradients, in VASP, 2 runs (160 to 161 atoms): 559 to 572 s each on 16 vCPUs (AMD EPYC, Intel Xeon).", "LAK ground state, with core levels and field gradients, in VASP (160 atoms): 625 s on 16 vCPUs (Intel Xeon).", "HSE06 ground state, with core levels and field gradients, in VASP (160 atoms): 3,331 s on 16 vCPUs (AMD EPYC)."]}